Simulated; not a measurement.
{"formula": "Y2Si2O7", "space_group": "Pnma", "property": "electric field gradients and quadrupole couplings", "method": {"name": "r²SCAN", "program": "dft", "known_error": "In our tests on 74 crystals, 83 quadrupole couplings of various elements lay typically 10% from the measured ones, and within 25% four times in five, though small ones can be far off."}, "notes": ["The gradients are for atoms at rest. Vzz is the tensor's principal value of largest size. A coupling is the size of eQVzz/h, for the isotope's tabulated quadrupole moment Q (Stone, IAEA, INDC(NDS)-0833, 2021). A site's number counts its element's sites in the structure's order.", "The remaining notes are on the crystal's structure and ground state.", "The gap in r²SCAN is typically 20 to 30% too narrow, by our tests."], "caution": "The crystal's structure or ground state is in some doubt; see the notes after the results.", "values": {"sites": {"Y": {"Vzz_1e21_V_per_m2": 4.59, "asymmetry": 0.7}, "Si1": {"Vzz_1e21_V_per_m2": 4.57, "asymmetry": 0.18}, "Si2": {"Vzz_1e21_V_per_m2": 4.89, "asymmetry": 0.04}, "O1": {"Vzz_1e21_V_per_m2": 6.98, "asymmetry": 0.06, "Vzz_axis": "towards a neighbouring Si", "isotope": "17O", "quadrupole_coupling_size_MHz": 4.32, "highest_NQR_line_MHz": 1.3}, "O2": {"Vzz_1e21_V_per_m2": 4.2, "asymmetry": 0.37, "Vzz_axis": "towards a neighbouring Si", "isotope": "17O", "quadrupole_coupling_size_MHz": 2.6, "highest_NQR_line_MHz": 0.761}, "O3": {"Vzz_1e21_V_per_m2": 4.4, "asymmetry": 0.51, "Vzz_axis": "towards a neighbouring Si", "isotope": "17O", "quadrupole_coupling_size_MHz": 2.72, "highest_NQR_line_MHz": 0.78}, "O4": {"Vzz_1e21_V_per_m2": 4.14, "asymmetry": 0.27, "Vzz_axis": "towards a neighbouring Si", "isotope": "17O", "quadrupole_coupling_size_MHz": 2.56, "highest_NQR_line_MHz": 0.758}, "O5": {"Vzz_1e21_V_per_m2": 4.2, "asymmetry": 0.74, "Vzz_axis": "towards a neighbouring Si", "isotope": "17O", "quadrupole_coupling_size_MHz": 2.6, "highest_NQR_line_MHz": 0.717}}}, "structure": {"cell": {"a": 13.68, "b": 8.154, "c": 5.032}, "sites": [["Y", "8d", 0.1255, 0.0096, 0.1605], ["Si", "4c", 0.1812, 0.25, 0.6222], ["Si", "4c", 0.4595, 0.25, 0.1246], ["O", "4c", 0.0797, 0.25, 0.4391], ["O", "4c", 0.1552, 0.25, 0.9336], ["O", "4c", 0.3995, 0.25, 0.8482], ["O", "8d", 0.0476, 0.5812, 0.7913], ["O", "8d", 0.2328, 0.0858, 0.5115]], "relaxed_in": "r²SCAN", "starting_structure": "a calculated one from the Materials Project"}, "ground_state": {"method": "r²SCAN", "program": "dft", "energy_above_hull_meV_per_atom": 5, "magnetic_order": "none"}, "notes_on_the_results": {"notes": ["By Löwdin's projections, O1's p orbital along the axis of Vzz holds 1.62 electrons, and the two across it 1.78 each on average; O2's p orbital along the axis of Vzz holds 1.64 electrons, and the two across it 1.75 each on average; O3's p orbital along the axis of Vzz holds 1.64 electrons, and the two across it 1.75 each on average. These counts move charge from anions to cations, so they compare only between sites with like neighbours, and to about 0.03 electron. In our tests an imbalance of under 0.2 electron followed the gradient poorly.", "The remaining notes are on the crystal's structure and ground state.", "The crystal lies 5 meV per atom above another structure of this formula, a measured one (COD 2013549) in space group C2/m."]}, "run_times": {"this_property": ["r²SCAN single point with electric field gradients (44 atoms, 72 k-points): 9 s on 16 vCPUs (AMD EPYC).", "r²SCAN single point (44 atoms, 72 k-points): 23 s on 16 vCPUs (AMD EPYC).", "Together these used 8.5 vCPU-minutes."]}}